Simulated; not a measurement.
{"formula": "Sc4GePTe2", "space_group": "P2/m", "property": "electric field gradients and quadrupole couplings", "method": {"name": "r²SCAN", "program": "dft", "known_error": "In our tests on 74 crystals, 83 quadrupole couplings of various elements lay typically 10% from the measured ones, and within 25% four times in five, though small ones can be far off."}, "notes": ["The gradients are for atoms at rest. Vzz is the tensor's principal value of largest size. A coupling is the size of eQVzz/h, for the isotope's tabulated quadrupole moment Q (Stone, IAEA, INDC(NDS)-0833, 2021). A site's number counts its element's sites in the structure's order.", "Spin–orbit coupling is left out, which can move the gradients at and beside Te. In our tests it moved some heavy elements' by next to nothing, and Bi's in Bi₂Se₃ by over half."], "caution": "Some of these results are doubtful; see the notes after them.", "values": {"sites": {"Sc1": {"Vzz_1e21_V_per_m2": -0.7, "asymmetry": 0.22, "Vzz_axis": "towards a neighbouring Ge", "isotope": "45Sc", "quadrupole_coupling_size_MHz": 3.73, "highest_NQR_line_MHz": 0.796}, "Sc2": {"Vzz_1e21_V_per_m2": 0.72, "asymmetry": 0.46, "Vzz_axis": "along its bonds to P and Te", "isotope": "45Sc", "quadrupole_coupling_size_MHz": 3.82, "highest_NQR_line_MHz": 0.801}, "Ge": {"Vzz_1e21_V_per_m2": 0.67, "asymmetry": 0.24, "isotope": "73Ge", "quadrupole_coupling_size_MHz": 3.17, "highest_NQR_line_MHz": 0.525}, "P": {"Vzz_1e21_V_per_m2": -0.2, "asymmetry": 0.07}, "Te1": {"Vzz_1e21_V_per_m2": 3.89, "asymmetry": 0.04}, "Te2": {"Vzz_1e21_V_per_m2": 4.47, "asymmetry": 0.13}}}, "structure": {"cell": {"a": 6.861, "b": 3.961, "c": 7.041, "beta": 108.94}, "sites": [["Sc", "2m", 0.2653, 0, 0.7896], ["Sc", "2n", 0.2402, 0.5, 0.2143], ["Ge", "1a", 0, 0, 0], ["P", "1e", 0.5, 0.5, 0], ["Te", "1f", 0, 0.5, 0.5], ["Te", "1g", 0.5, 0, 0.5]], "relaxed_in": "r²SCAN", "starting_structure": "a calculated one from the Alexandria database"}, "ground_state": {"method": "r²SCAN", "program": "dft", "energy_above_hull_meV_per_atom": 25, "magnetic_order": "none"}, "notes_on_the_results": {"notes": ["At Ge, P, Te1 and Te2, a coarser mesh of k-points may change the gradient by up to a quarter, or by 0.04 × 10²¹ V/m² where it is small."]}, "run_times": {"this_property": ["r²SCAN single point with electric field gradients, 2 runs (8 atoms): 23 s (1,008 k-points) and 34 s (2,200 k-points) on 16 vCPUs (AMD EPYC)."]}}